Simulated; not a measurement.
{"formula": "Sn3IrS8", "space_group": "R-3m", "property": "Bader charges", "method": {"name": "r²SCAN+rVV10, with Bader's analysis of the density", "program": "our DFT code", "known_error": "In our tests on over 100 crystals, our DFT code's and VASP's mean charges of an element differed by 0.01 e in the median, and by about 0.3 e at most, in perchlorates, where our DFT code's match a calculation with all the electrons."}, "notes": ["Sites are numbered by element in the order of the structure's list, and are given only where an element's atoms differ by 0.05 e or more.", "A Bader charge is not an oxidation state: in a salt it's usually smaller, and in an alloy it also counts how the atoms share the space.", "Our own script averages the atoms' charges, and gives any maximum of the density on a bond between two like atoms of a non-metal or metalloid to those atoms.", "Electrons between the atoms, as in an electride, count as an atom's unless the density has a maximum there.", "The values leave out spin–orbit coupling."], "values": {"mean_charges_e": {"Sn": 1.63, "Ir": 0.69, "S": -0.7}, "charges_of_unlike_sites_e": {"S1": -0.79, "S2": -0.66}, "mean_basin_volumes_Å3": {"Sn": 14.8, "Ir": 15.2, "S": 25.1}}, "structure": {"cell": {"a": 7.305, "c": 16.887}, "sites": [["Sn", "9d", 0.5, 0, 0.5], ["Ir", "3b", 0, 0, 0.5], ["S", "6c", 0, 0, 0.2546], ["S", "18h", 0.1552, 0.8448, 0.5795]], "relaxed_in": "r²SCAN+rVV10", "starting_structure": "a calculated one from the Alexandria database"}, "ground_state": {"method": "r²SCAN+rVV10", "program": "our DFT code", "energy_above_hull_meV_per_atom": 43, "magnetic_order": "none"}, "notes_on_the_results": {"notes": ["The remaining notes are on the crystal's structure and ground state.", "The ground state's Fermi level lies about 0.2 eV below a gap of about 1.4 eV, with 1 hole between them for every 12 atoms."]}, "run_times": {"this_property": ["Our DFT code, r²SCAN+rVV10 single point with Bader charges (12 atoms, 7×7×7 k-mesh): 13 s on 16 vCPUs (AMD EPYC)."]}}